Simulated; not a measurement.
{"formula": "LaCoO3", "space_group": "R-3c", "property": "Bader charges", "method": {"name": "r²SCAN+U (U = 2.3 eV on Co), with Bader's analysis of the density", "program": "our DFT code", "known_error": "In our tests on over 100 crystals, our DFT code's and VASP's mean charges of an element differed by 0.01 e in the median, and by about 0.3 e at most, in perchlorates, where our DFT code's match a calculation with all the electrons."}, "notes": ["A Bader charge is not an oxidation state: in a salt it's usually smaller, and in an alloy it also counts how the atoms share the space.", "Our own script averages the atoms' charges, and gives any maximum of the density on a bond between two like atoms of a non-metal or metalloid to those atoms.", "The remaining notes are on the crystal's structure and ground state.", "In a compound of low-spin Fe, Co or Ni without moments, the gap in r²SCAN+U can be too wide as well as too narrow."], "caution": "The crystal's structure or ground state is in some doubt; see the notes after the results.", "structure": {"cell": {"a": 5.436, "c": 13.083}, "sites": [["La", "6a", 0, 0, 0.25], ["Co", "6b", 0, 0, 0], ["O", "18e", 0.4491, 0, 0.25]], "relaxed_in": "r²SCAN+U (U = 2.3 eV on Co)", "starting_structure": "a calculated one from the Materials Project"}, "values": {"mean_charges_e": {"La": 2.16, "Co": 1.56, "O": -1.24}, "mean_basin_volumes_Å3": {"La": 16.7, "Co": 7.0, "O": 10.7}}, "ground_state": {"method": "r²SCAN+U", "program": "our DFT code", "energy_above_hull_meV_per_atom": 0, "magnetic_order": "none"}, "notes_on_the_results": {"notes": ["The remaining notes are on the crystal's structure and ground state.", "It has no moments but a trace, of 0.08 μB. Its two spins still fill differently shaped orbitals. That is a mixture of low and high spin, which this method can give near a spin crossover, and which may not be real."]}, "run_times": {"this_property": ["Our DFT code, r²SCAN+U single point with Bader charges (10 atoms, 7×7×7 k-mesh, spin-polarised): 25 s on 4 vCPUs (AMD EPYC)."]}}